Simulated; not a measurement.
{"formula": "HfPt2Cu", "space_group": "Pmmn", "property": "Bader charges", "method": {"name": "r²SCAN, with Bader's analysis of the density", "program": "our DFT code", "known_error": "In our tests on over 100 crystals, our DFT code's and VASP's mean charges of an element differed by 0.01 e in the median, and by about 0.3 e at most, in perchlorates, where our DFT code's match a calculation with all the electrons."}, "notes": ["A Bader charge is not an oxidation state: in a salt it's usually smaller, and in an alloy it also counts how the atoms share the space.", "Our own script averages the atoms' charges, and gives any maximum of the density on a bond between two like atoms of a non-metal or metalloid to those atoms.", "Electrons between the atoms, as in an electride, count as an atom's unless the density has a maximum there.", "The values leave out spin–orbit coupling."], "values": {"mean_charges_e": {"Hf": 1.92, "Pt": -1.0, "Cu": 0.07}, "mean_basin_volumes_Å3": {"Hf": 11.8, "Pt": 19.2, "Cu": 11.7}}, "structure": {"origin_choice": 2, "cell": {"a": 4.577, "b": 5.578, "c": 4.854}, "sites": [["Hf", "2a", 0.25, 0.25, 0.1625], ["Pt", "4e", 0.25, 0.0006, 0.6795], ["Cu", "2b", 0.25, 0.75, 0.1888]], "relaxed_in": "r²SCAN", "starting_structure": "a calculated one from the Alexandria database"}, "ground_state": {"method": "r²SCAN", "program": "our DFT code", "energy_above_hull_meV_per_atom": 0, "magnetic_order": "none"}, "run_times": {"this_property": ["Our DFT code, r²SCAN single point with Bader charges (8 atoms, 756 k-points): 71 s on 4 vCPUs (Intel Xeon)."]}}